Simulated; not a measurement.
{"formula": "SrS", "space_group": "Fm-3m", "property": "the band gap as a Kohn–Sham gap plus an explicit derivative discontinuity", "method": {"name": "the GLLB-SC potential, starting from the crystal as relaxed in r²SCAN+rVV10", "program": "GPAW 26.7.0", "run_in": "GLLB-SC", "in_general": "Kuisma and colleagues' potential (2010) models exact exchange, and jumps when an electron is added. It runs self-consistently on the ground state's structure, in any antiferromagnetic order, without spin–orbit coupling. Against measured gaps (Tran and Blaha's list, 2017), at measured cells, ours err by 0.35 eV without bias for 29 common s–p semiconductors. They average 0.8 eV too high for 19 wide-gap insulators, and 0.9 too low for four copper(I) compounds. GPAW gives the levels and the discontinuity, and our own scripts find the band edges. Any check in JDFTx uses pseudopotentials from an atomic solver of our own, since it can't read GPAW's files."}, "values": {"band_gap_in_GLLB-SC_in_eV": 4.95, "excess_of_the_least_direct_gap_over_the_band_gap_in_GLLB-SC_in_eV": 0.42}, "structure": {"cell": {"a": 6.017}, "sites": [["Sr", "4a", 0, 0, 0], ["S", "4b", 0.5, 0.5, 0.5]], "relaxed_in": "r²SCAN+rVV10", "starting_structure": "a measured one from the Crystallography Open Database"}, "notes_on_the_results": {"notes": ["Band gap in GLLB-SC, by GPAW, on the structure that r²SCAN+rVV10 gave: 4.95 eV, indirect, from Γ to X. The least direct gap is 5.37 eV, at X.", "The Kohn–Sham levels lie 3.36 eV apart, and the derivative discontinuity raises the empty ones by 1.59 eV.", "Band gap in r²SCAN+rVV10 itself, by our DFT code in the ground state: 2.85 eV, indirect, from Γ to X."]}, "run_times": {"this_calculation": ["GPAW, GLLB-SC ground state and band-edge search (2 atoms, 6×6×6 k-mesh): 18 s on 16 vCPUs (AMD EPYC)."]}}